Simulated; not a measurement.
{"formula": "Sc3Ru2In", "space_group": "P4/mmm", "property": "relaxed structure and formation energy", "method": {"name": "r²SCAN", "program": "dft", "known_error": "On alloys and other crystals with few anions or none in our tests, it missed measured formation enthalpies by 0.05 eV per atom and volumes by 1.5% on average. Its competing phases and elements may have used one too. Put on one zero, their energies agreed within 0.13 meV per atom in nine of ten, but about one magnetic run in fifty ended in another state."}, "notes": ["A learned potential took the relaxation's first steps, and DFT finished it. No distortion of lower symmetry was looked for, except any that an order of spins or orbitals brings, so the crystal may be unstable against one.", "The hull is built from a list of measured and predicted phases of these elements, in the same method. Most of those were relaxed by a learned potential and then loosely by DFT, which in a few left the potential's cell as it was.", "In our tests the cohesive energies of 22 transition metals missed by 0.4 eV per atom on average, and a compound carries its elements' errors in proportion.", "The states at the Fermi level are averaged over about 0.1 eV.", "A label such as Sc1 counts that element's sites, in the structure's order.", "Our list of phases has no other structure of this formula, so none was compared."], "values": {"formation_energy_eV_per_atom": -0.643, "energy_above_hull_meV_per_atom": 0, "cohesive_energy_eV_per_atom": 5.16, "band_gap_eV": 0.0, "states_at_fermi_level_per_eV_per_atom": 0.48, "unenhanced_sommerfeld_coefficient_mJ_per_K2_per_mol_of_atoms": 1.14, "density_g_per_cm3": 6.84, "volume_Å3_per_atom": 18.29, "magnetic_order": "none", "dimensions_of_bonding": 3, "is_polar": false, "nearest_neighbours_Å": {"Sc–Ru": 2.72, "Sc–In": 3.1}, "neighbours": {"Sc1": "8 Ru at 2.83 Å and 6 Sc (2 at 3.05 and 4 at 3.28 Å)", "Sc2": "4 Ru at 2.72 Å, 5 Sc (1 at 3.05 and 4 at 3.28 Å) and 4 In at 3.10 Å", "Ru": "8 Sc (4 at 2.72 and 4 at 2.83 Å), 5 Ru (1 at 3.23 and 4 at 3.28 Å) and 1 In at 3.49 Å", "In": "8 Sc at 3.10 Å, 4 In at 3.28 Å and 2 Ru at 3.49 Å"}, "lowest_mixture_of_other_formulas": [{"formula": "Sc5Ru4In", "space_group": "P4/mmm", "share_of_atoms": 0.556, "formation_energy_eV_per_atom": -0.611, "structure_is_from": "OQMD"}, {"formula": "Sc2RuIn", "space_group": "P4/mmm", "share_of_atoms": 0.444, "formation_energy_eV_per_atom": -0.655}], "energy_above_that_mixture_meV_per_atom": -12}, "structure": {"cell": {"a": 3.279, "c": 10.21}, "sites": [["Sc", "1a", 0, 0, 0], ["Sc", "2g", 0, 0, 0.2987], ["Ru", "2h", 0.5, 0.5, 0.1584], ["In", "1d", 0.5, 0.5, 0.5]], "relaxed_in": "r²SCAN", "before_relaxation": {"source": "a calculated one, made by putting other elements into a structure from the Materials Project or the Crystallography Open Database and relaxing it with the learned potential PET-OMat", "space_group": "P4/mmm", "cell": {"a": 3.299, "c": 10.262}, "sites": [["Sc", "1a", 0, 0, 0], ["Sc", "2g", 0, 0, 0.2975], ["Ru", "2h", 0.5, 0.5, 0.1589], ["In", "1d", 0.5, 0.5, 0.5]]}}, "notes_on_the_results": {"notes": ["The formation energy is relative to hcp Sc (ferromagnetic in r²SCAN, unlike the real metal; the moments lower it by about 40 meV per atom), hcp Ru and tetragonal In.", "The relaxed crystal is itself among the listed phases, one from OQMD.", "No lower state came from starting with parallel spins."]}, "run_times": {"relaxation_and_ground_state": ["The learned potential PET-MAD, first guess at the structure, which DFT may not use (6 atoms): 13 s on 4 vCPUs (AMD EPYC).", "r²SCAN single point, 5 runs (6 atoms): from 8 s (288 k-points, light settings) to 16 s (288 k-points, spin-polarised, light settings) on 4 vCPUs (AMD EPYC), summing to 66 s.", "r²SCAN relaxation (6 atoms, 384 k-points, 5 steps): 18 s on 4 vCPUs (AMD EPYC).", "r²SCAN single point with band energies (6 atoms, 392 k-points, bands at 205 k-points): 22 s on 4 vCPUs (AMD EPYC).", "Together these used 7.9 vCPU-minutes."]}}